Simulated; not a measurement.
{"material": "amorphous SiO₂/largely crystalline HfO₂ with an oxide layer of 75% Pr and 25% Zr", "family": "dipole layers between amorphous silica and largely crystalline hafnia", "design": {"dopant": "Zr", "codopant": "Pr", "share": 75}, "added_cations_1e14_per_cm2": {"Pr": 5.44, "Zr": 1.81}, "method": "Learned potentials made this structure. NEP89 quenched the two films, and PET-MAD relaxed them, and then, with every mass set to 25 u, melted the middle of the stack at 5000 K, held it at 3200 K for 4.5 ps, cooled it to 1400 K in 9 ps and then to 100 K, and relaxed it. r²SCAN in our DFT code at 500 eV (PAW, Γ point, dipole correction) then relaxed it for up to 12 steps, towards 0.12 eV/Å. Atoms tagged 0 stayed where the potentials put them, and those tagged 2 moved as one body. The undoped stacks' and crystalline oxides' values were calculated beforehand in our DFT code, with the same PAW files. A threshold shift is the vacuum step of a blank, which is the same stack with a layer of HfO₂, less this stack's. The learned potential is poor for open 4f shells, so it melted La in place of Pr, and only the DFT relaxation tells the two apart. There Pr is trivalent, with its 4f electrons held in the core, so their levels are left out of the gap.", "check_against_measurements": "This method missed its check: for six elements, differences between mean shifts were 0.32 V off, where 0.25 was allowed and predicting no change gives 0.44. That supports a large change's direction, and not its size. The other quantities are unchecked. No measured shift was compared for Pr. No measured shift was compared for Zr.", "limits": "There is no silicon channel, gate metal or fixed charge, and the layer was put at the interface by hand. The potentials have no explicit long-range electrostatics. PET-MAD's energies favour large dipoles more than r²SCAN's do, so it probably exaggerates differences between layers. The slab's free faces can set its gap. The melt's height is fixed by an assumed volume for each oxide, which the added thickness mostly repeats.", "note": "This is one small glass. Its step scatters from glass to glass by 0.6 to 1.2 V, depending on the layer, so only the mean of many is a prediction. A state's shares are as our DFT code divides it among the atoms, and another division would give other shares.", "caution": "Some of these results are doubtful; see the notes after them.", "zero_of_the_shifts": "The blank only adds HfO₂ to HfO₂, which should shift nothing, yet its vacuum step lies 0.26 ± 0.05 V from that of the stack with no layer, for an unknown cause. So the zero of these shifts is unsure by about that much, and those from the blank were mostly more negative than the measured ones.", "threshold_shift_of_all_cells_V": {"mean": -0.411, "standard_error": 0.062, "cells": 128, "mean_from_the_stack_with_no_layer": -0.146}, "r2SCAN": {"vacuum_step_hafnia_less_silica_eV": -1.234, "slab_gap_eV": 4.024, "highest_filled_state_shares": {"Si": 0.01, "O": 0.96, "Hf": 0.03, "Pr": 0.01, "Zr": 0.0}, "lowest_empty_state_shares": {"Si": 0.0, "O": 0.38, "Hf": 0.61, "Pr": 0.0, "Zr": 0.0}, "threshold_shift_V": 0.613, "largest_force_left_eV_per_angstrom": 0.101, "dopants": {"Pr": {"effective_coordination_number": 5.67, "oxygen_bond_angstrom": 2.435, "share_of_its_oxygens_on_Si": 0.67, "share_of_its_oxygens_on_Hf": 0.37}, "Zr": {"effective_coordination_number": 5.03, "oxygen_bond_angstrom": 2.077, "share_of_its_oxygens_on_Si": 0.45, "share_of_its_oxygens_on_Hf": 0.55}}, "Si_O_Si_bridges": 40, "oxygens_on_one_Si": 16, "O_O_bonds": 0}, "structure_from_the_learned_potentials": {"cell_angstrom": [10.5, 10.5, 30.0], "elements": "Si O O Si Si O O O O Si O O O Si O Si O Si O O O O Si O Si Si Si Si O O Si O O O Si Si Si Si O O O O Si O O O Si O O O O O O O O Si O O O O O O O O O Si O Si O Si O Si O O O Hf O O Hf O Hf Hf Hf O O Hf Hf O Hf O O O Hf O Hf O O O O O Hf Hf O O Hf O Hf O O O O O O Hf Hf O O Hf O O O O O Hf O Hf O O O Hf O Hf O O O Hf Hf O O Hf O O O O Pr Pr Pr O O Zr O Pr O O Zr O O O O O O Pr O Pr O", "tags": "011110101110101011011100011100110011010010000101001111111101111000100001212211212121211222211211112122212211112111122122121122222212211212112121111111111111111111111", "positions_angstrom": [[6.169, 8.598, 8.728], [8.782, 8.969, 16.095], [9.94, 3.204, 9.893], [8.894, 0.602, 11.899], [5.98, 6.443, 13.548], [3.147, 6.063, 6.969], [3.761, 9.057, 12.072], [7.966, 6.501, 6.226], [5.238, 8.062, 9.947], [4.526, 9.35, 16.249], [6.081, 4.81, 13.432], [3.481, 0.656, 8.389], [5.069, 6.795, 12.253], [1.668, 5.991, 7.659], [5.448, 6.893, 14.969], [1.436, 3.488, 6.36], [2.844, 2.754, 9.808], [4.687, 3.891, 13.671], [7.749, 8.847, 8.92], [9.236, 4.066, 12.271], [5.136, 1.011, 10.428], [1.877, 7.41, 11.525], [9.06, 3.06, 6.706], [9.16, 4.525, 7.35], [2.323, 1.757, 8.577], [10.344, 4.172, 11.146], [5.024, 8.213, 11.507], [0.886, 7.016, 10.349], [2.502, 4.258, 5.347], [5.231, 5.897, 5.569], [8.864, 7.884, 9.612], [8.108, 7.399, 10.978], [0.892, 1.212, 9.098], [1.892, 6.64, 9.139], [7.781, 8.296, 12.27], [1.229, 0.766, 13.111], [6.396, 6.218, 6.713], [0.044, 5.314, 16.026], [6.425, 4.864, 7.65], [9.197, 1.808, 7.739], [6.323, 9.066, 12.078], [5.918, 7.503, 7.569], [6.14, 3.351, 7.073], [2.119, 2.193, 7.024], [5.834, 2.175, 8.143], [1.343, 3.778, 11.704], [3.899, 4.96, 5.997], [8.824, 9.51, 12.415], [10.445, 3.09, 5.766], [4.702, 3.563, 6.324], [10.073, 6.644, 15.226], [2.433, 1.441, 12.187], [10.497, 5.723, 10.693], [1.39, 0.994, 14.669], [1.316, 9.649, 12.854], [2.648, 2.898, 11.419], [3.976, 3.482, 12.224], [9.066, 0.732, 10.272], [7.493, 2.953, 6.191], [2.394, 7.659, 14.08], [7.468, 7.197, 13.448], [10.376, 8.296, 10.074], [3.739, 4.592, 14.75], [9.209, 6.753, 8.557], [0.376, 6.528, 6.739], [5.028, 0.92, 8.808], [9.103, 0.7, 17.889], [9.854, 1.72, 9.222], [5.696, 10.062, 8.308], [9.309, 6.097, 7.109], [1.32, 4.409, 7.72], [2.349, 8.39, 12.695], [7.437, 10.218, 22.835], [7.405, 3.693, 18.987], [2.183, 2.483, 24.601], [5.687, 3.854, 23.125], [2.198, 3.234, 20.606], [3.948, 8.536, 19.003], [3.939, 6.438, 24.228], [3.884, 10.397, 17.385], [2.186, 3.853, 23.128], [5.455, 10.042, 19.046], [9.186, 9.105, 23.128], [6.184, 1.021, 17.701], [5.689, 5.293, 24.652], [7.414, 2.401, 20.55], [0.592, 7.208, 20.57], [7.435, 7.693, 22.644], [0.439, 6.44, 24.228], [0.434, 7.692, 22.644], [9.186, 7.734, 24.601], [5.62, 6.308, 20.415], [2.238, 9.768, 18.858], [5.688, 0.043, 24.651], [2.094, 4.499, 18.71], [1.261, 10.164, 17.15], [0.43, 8.506, 19.011], [9.185, 3.665, 20.991], [2.184, 7.733, 24.603], [9.12, 6.383, 20.643], [2.186, 9.104, 23.13], [7.438, 6.439, 24.227], [3.931, 7.692, 22.645], [7.462, 6.338, 18.725], [0.437, 1.19, 24.226], [0.436, 10.217, 22.838], [0.263, 2.297, 20.508], [2.352, 6.117, 20.713], [5.933, 1.082, 20.389], [2.171, 8.742, 20.95], [0.433, 2.441, 22.642], [5.632, 5.202, 16.898], [2.315, 2.995, 17.356], [9.124, 4.956, 19.172], [7.41, 7.618, 20.448], [9.186, 0.043, 24.651], [3.93, 2.441, 22.642], [5.721, 4.938, 18.894], [0.438, 4.969, 22.838], [2.187, 0.042, 24.652], [3.591, 0.559, 19.745], [5.684, 2.484, 24.597], [5.689, 8.852, 20.944], [3.883, 7.367, 20.597], [2.189, 5.291, 24.653], [3.937, 1.19, 24.226], [9.184, 2.484, 24.597], [3.937, 4.968, 22.838], [5.684, 7.734, 24.6], [9.187, 3.855, 23.126], [0.051, 3.278, 18.791], [7.437, 1.191, 24.224], [3.936, 10.217, 22.838], [8.434, 1.45, 15.413], [4.426, 3.306, 18.835], [5.686, 9.105, 23.127], [4.148, 2.279, 20.525], [7.432, 2.444, 22.641], [5.716, 3.614, 21.042], [9.519, 9.99, 19.439], [9.188, 5.293, 24.651], [9.157, 8.838, 21.058], [7.438, 4.97, 22.836], [7.529, 9.208, 19.064], [0.314, 1.898, 16.634], [8.247, 3.229, 14.009], [0.772, 8.653, 15.509], [10.246, 1.222, 12.585], [9.311, 5.283, 17.159], [7.705, 0.109, 16.643], [3.66, 5.76, 18.336], [7.663, 7.032, 16.417], [10.312, 3.882, 15.279], [9.006, 1.122, 20.588], [3.822, 6.071, 16.228], [7.603, 1.356, 12.486], [4.762, 10.264, 14.934], [5.991, 8.971, 16.933], [0.531, 5.705, 19.154], [0.845, 0.562, 19.721], [3.496, 8.081, 16.335], [4.344, 2.127, 16.623], [5.345, 2.543, 14.28], [5.205, 0.782, 12.642], [1.586, 5.542, 16.645]]}, "structure_after_r2SCAN": {"cell_angstrom": [10.5, 10.5, 30.0], "elements": "Si O O Si Si O O O O Si O O O Si O Si O Si O O O O Si O Si Si Si Si O O Si O O O Si Si Si Si O O O O Si O O O Si O O O O O O O O Si O O O O O O O O O Si O Si O Si O Si O O O Hf O O Hf O Hf Hf Hf O O Hf Hf O Hf O O O Hf O Hf O O O O O Hf Hf O O Hf O Hf O O O O O O Hf Hf O O Hf O O O O O Hf O Hf O O O Hf O Hf O O O Hf Hf O O Hf O O O O Pr Pr Pr O O Zr O Pr O O Zr O O O O O O Pr O Pr O", "tags": "011110101110101011011100011100110011010010000101001111111101111000100001212211212121211222211211112122212211112111122122121122222212211212112121111111111111111111111", "positions_angstrom": [[6.169, 8.598, 8.728], [8.943, 9.169, 16.112], [9.962, 3.206, 9.876], [8.9, 0.644, 11.864], [6.01, 6.522, 13.516], [3.147, 6.063, 6.969], [3.776, 9.088, 12.063], [7.966, 6.501, 6.226], [5.232, 8.073, 9.937], [4.595, 9.538, 16.165], [6.13, 4.889, 13.42], [3.481, 0.656, 8.389], [5.104, 6.828, 12.213], [1.668, 5.991, 7.659], [5.452, 7.054, 14.891], [1.436, 3.488, 6.36], [2.851, 2.764, 9.798], [4.733, 3.963, 13.638], [7.749, 8.847, 8.92], [9.241, 4.087, 12.228], [5.128, 1.02, 10.413], [1.892, 7.414, 11.535], [9.06, 3.06, 6.706], [9.16, 4.525, 7.35], [2.323, 1.757, 8.577], [10.362, 4.18, 11.127], [5.038, 8.259, 11.492], [0.897, 7.026, 10.355], [2.502, 4.258, 5.347], [5.231, 5.897, 5.569], [8.876, 7.893, 9.605], [8.126, 7.417, 10.976], [0.892, 1.212, 9.098], [1.892, 6.64, 9.139], [7.808, 8.345, 12.245], [1.24, 0.775, 13.05], [6.396, 6.218, 6.713], [0.058, 5.522, 15.895], [6.425, 4.864, 7.65], [9.197, 1.808, 7.739], [6.343, 9.11, 12.052], [5.918, 7.503, 7.569], [6.14, 3.351, 7.073], [2.119, 2.193, 7.024], [5.834, 2.175, 8.143], [1.36, 3.792, 11.695], [3.899, 4.96, 5.997], [8.842, 9.559, 12.394], [10.445, 3.09, 5.766], [4.702, 3.563, 6.324], [10.111, 6.86, 15.102], [2.487, 1.471, 12.202], [10.511, 5.732, 10.678], [1.282, 0.988, 14.619], [1.352, 9.647, 12.861], [2.671, 2.926, 11.411], [4.004, 3.534, 12.208], [9.019, 0.737, 10.231], [7.493, 2.953, 6.191], [2.462, 7.67, 14.098], [7.504, 7.262, 13.443], [10.391, 8.306, 10.058], [3.813, 4.657, 14.742], [9.209, 6.753, 8.557], [0.376, 6.528, 6.739], [5.028, 0.92, 8.808], [9.198, 0.984, 17.83], [9.854, 1.72, 9.222], [5.696, 10.062, 8.308], [9.309, 6.097, 7.109], [1.32, 4.409, 7.72], [2.388, 8.384, 12.704], [7.551, 10.515, 22.738], [7.507, 3.968, 18.89], [2.298, 2.779, 24.503], [5.802, 4.15, 23.028], [2.305, 3.505, 20.483], [4.06, 8.805, 18.92], [4.053, 6.734, 24.131], [3.991, 10.628, 17.273], [2.301, 4.149, 23.03], [5.554, 10.32, 18.974], [9.3, 9.401, 23.031], [6.288, 1.252, 17.61], [5.804, 5.589, 24.554], [7.528, 2.687, 20.457], [0.702, 7.467, 20.485], [7.55, 7.989, 22.546], [0.553, 6.736, 24.131], [0.548, 7.988, 22.546], [9.301, 8.03, 24.504], [5.708, 6.597, 20.29], [2.347, 10.04, 18.78], [5.803, 0.339, 24.553], [2.148, 4.698, 18.552], [1.326, 10.425, 17.12], [0.552, 8.762, 18.938], [9.293, 3.957, 20.892], [2.298, 8.029, 24.506], [9.216, 6.672, 20.552], [2.3, 9.4, 23.032], [7.553, 6.735, 24.13], [4.046, 7.988, 22.547], [7.562, 6.622, 18.624], [0.551, 1.486, 24.128], [0.551, 10.513, 22.74], [0.366, 2.577, 20.41], [2.46, 6.414, 20.655], [6.045, 1.374, 20.294], [2.285, 9.038, 20.864], [0.547, 2.737, 22.544], [5.729, 5.446, 16.802], [2.385, 3.151, 17.259], [9.221, 5.241, 19.079], [7.515, 7.905, 20.335], [9.301, 0.339, 24.554], [4.045, 2.737, 22.545], [5.821, 5.208, 18.776], [0.553, 5.265, 22.741], [2.302, 0.338, 24.555], [3.716, 0.846, 19.633], [5.798, 2.78, 24.499], [5.802, 9.141, 20.855], [3.987, 7.652, 20.521], [2.304, 5.587, 24.556], [4.052, 1.486, 24.129], [9.298, 2.78, 24.5], [4.052, 5.264, 22.74], [5.799, 8.03, 24.502], [9.302, 4.151, 23.028], [0.137, 3.533, 18.674], [7.552, 1.487, 24.127], [4.051, 10.513, 22.741], [8.557, 1.55, 15.321], [4.557, 3.542, 18.709], [5.801, 9.401, 23.03], [4.262, 2.564, 20.42], [7.547, 2.74, 22.544], [5.821, 3.902, 20.941], [9.655, 10.267, 19.355], [9.302, 5.589, 24.554], [9.26, 9.129, 20.963], [7.552, 5.266, 22.738], [7.636, 9.492, 18.958], [0.362, 2.104, 16.543], [8.204, 3.324, 13.968], [0.842, 8.9, 15.459], [10.305, 1.236, 12.439], [9.366, 5.55, 17.068], [7.818, 0.285, 16.606], [3.701, 5.965, 18.186], [7.75, 7.231, 16.302], [10.255, 4.075, 15.198], [9.115, 1.41, 20.491], [3.835, 6.284, 16.114], [7.63, 1.412, 12.48], [4.751, 10.361, 14.788], [6.093, 9.185, 16.786], [0.633, 5.958, 19.079], [0.963, 0.835, 19.669], [3.548, 8.29, 16.308], [4.444, 2.352, 16.575], [5.424, 2.628, 14.242], [5.266, 0.82, 12.643], [1.601, 5.688, 16.528]]}, "notes_on_the_results": {"known_limit": "Where our DFT code holds a lanthanide's 4f shell in the core, it uses pslibrary's PAW files with an added f projector. That projector was set by agreement with VASP, so a repeat in VASP isn't wholly independent. "}, "run_times": ["melt and quench of 2 cells with the learned potential PET-MAD, 64 runs (165 atoms): 2,134 to 5,197 s each on 4 vCPUs (AMD EPYC, Intel Xeon).", "r²SCAN relaxation in our DFT code, 128 runs (165 atoms): 143 to 984 s each on 16 vCPUs (AMD EPYC, Intel Xeon).", "HSE06 single point in our DFT code, 4 runs (165 atoms): 661 to 1,002 s each on 16 vCPUs (AMD EPYC, Intel Xeon)."]}